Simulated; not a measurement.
{"formula": "RbLaSe2", "space_group": "R-3m", "property": "effective masses", "method": {"name": "r²SCAN+rVV10 without spin–orbit coupling or phonons, as the bare bands' conductivity masses, averaged over each edge's carriers at 300 K", "program": "The DFT code and BoltzTraP2 26.3.1", "known_error": "In our tests against HSE06 with spin–orbit coupling, r²SCAN's mean masses were 8% off for the electrons of 12 semiconductors and 13% off for the holes of nine, which were mostly too light."}, "notes": ["A carrier's mass is the harmonic mean over directions.", "The distance to the next band is the least at one k-point, among the states within 0.1 eV of the edge.", "Spin–orbit coupling splits a degenerate valence top, and can make the holes' density-of-states mass lighter.", "Coordinates of k are in the reciprocal axes of the conventional cell.", "The remaining notes are on the crystal's structure and ground state.", "The gap in r²SCAN+rVV10 is typically 20 to 30% too narrow, by our tests."], "values": {"electron_mass_mₑ": 0.65, "electron_masses_by_direction_mₑ": {"in the ab plane": 0.63, "along c": 0.69}, "electron_density_of_states_mass_mₑ": 1.5, "effective_density_of_conduction_states_at_300_K_per_cm3": 4.8e+19, "conduction_bottom_at": "zone-boundary point k = (0, 0.5, 1)", "distance_to_the_next_conduction_band_eV": 1.01, "hole_mass_mₑ": 1.2, "hole_masses_by_direction_mₑ": {"in the ab plane": 0.87, "along c": 3.5}, "hole_density_of_states_mass_mₑ": 2.1, "effective_density_of_valence_states_at_300_K_per_cm3": 7.8e+19, "valence_top_at": "Γ", "distance_to_the_next_valence_band_eV": 0.0}, "structure": {"cell": {"a": 4.44, "c": 23.639}, "sites": [["Rb", "3a", 0, 0, 0], ["La", "3b", 0, 0, 0.5], ["Se", "6c", 0, 0, 0.235]], "relaxed_in": "r²SCAN+rVV10", "starting_structure": "a measured one from the Crystallography Open Database"}, "ground_state": {"method": "r²SCAN+rVV10", "program": "dft", "energy_above_hull_meV_per_atom": 0, "magnetic_order": "none"}, "notes_on_the_results": {"notes": ["Two bands meet at the valence top."]}, "run_times": {"this_property": ["r²SCAN+rVV10 single point with band energies, 4 runs (4 atoms, 75 k-points): from 7 s (bands at 50 k-points) to 16 s (bands at 260 k-points) on 4 vCPUs (AMD EPYC), summing to 43 s.", "r²SCAN+rVV10 single point with band energies, 2 runs (4 atoms, 75 k-points, bands at 320 k-points): 8 to 9 s each on 16 vCPUs (AMD EPYC).", "BoltzTraP2, band interpolation and Boltzmann transport (4 atoms, 4 bands, 595 irreducible k-points): 22 s on 4 vCPUs (Intel Xeon).", "Together these used 8.9 vCPU-minutes."]}}